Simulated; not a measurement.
{"series": "Guests making the same hops into vacancies of amorphous Ru₃₇Ta₃₇N₂₆, in which only the guest changes", "guest": "Rh", "host": "amorphous Ru₃₇Ta₃₇N₂₆", "what": "One Rh atom on a site of Ru or Ta, hopping into a vacancy of that site's element beside it. A real glass needn't diffuse by vacancies, which can close up, above all when it's warm.", "method": "Plane-wave PAW DFT in our DFT code, in neutral cells at the host's own lattice, with a Gaussian smearing of 0.1 eV and no vibrational terms. r²SCAN relaxed the atoms to about 0.025 eV/Å, and ran climbing-image elastic bands to 0.06, at the one k-point (¼, ¼, ¼) and without the program's default test that a top has only one unstable direction. Its energies are single points with a search for lower electronic states, on a shifted 2×2×2 mesh, with a smooth cutoff centred on 510 eV, and are extrapolated to no smearing. PBEsol and RPBE have the same structures, scaled to the host's volume in that functional, with no relaxation or search of their own, so a very low barrier can come out negative. They start from r²SCAN's state, or for a foreign guest from V to Ni afresh, with a moment on it.", "search": "The learned potential PET-MAD-S 1.6 tried 24 random vacancies, each with up to three of its nearest like atoms. 21 stayed open at both ends of a hop with a barrier, and each took its easiest such hop. r²SCAN ran 12 of them for the host's own atom, and these are among those that it confirmed. So they aren't a fair sample of all its sites, and probably favour that atom over a guest. A guest starts from that atom's band. The potential also relaxed three bowed paths for it, and r²SCAN ran the lowest that went another way, if that was about as low. Other neighbours' hops, and the vacancy's way back round the guest, weren't tried.", "definitions": "The substitution energy is that of exchanging a host atom for the guest, with both elements as reservoirs. It and the binding count from any lower state to which the host relaxed once its atom was put back (host_settled_by_eV). A vacancy's formation energy is against its own element too. The binding is positive where the guest makes the vacancy cheaper to form. The barrier is the path's top over its start. The activation over the host's own atom is the guest's barrier, less that atom's on the same hop and less the binding. An element's reference is its crystal, relaxed in each functional: face-centred cubic Rh; hexagonal close-packed Ru; body-centred cubic Ta. A rate is (kT/h) exp(−barrier/kT), with that prefactor assumed, for a guest that is already at the start. It ignores the hop back, and so is no rate of diffusion. Neighbours lie within 0.45 Å of the sum of the two covalent radii. Charges and volumes are Bader's, and are null where the program warned of unstable basins at or beside the guest, and for Be, whose charges proved erratic. Moments are Hirshfeld's, and in a host that is otherwise no magnet a small one on the cell alone may be an artefact. atoms_near lists those within 3.6 Å of the guest, by their x, y and z from it in Å. band is at the one k-point, and gives each image's distance of the guest from its start in Å, and its energy in eV. Of the other bands, an unfinished one was usually stopped as too high, so its top is no saddle, and one to no well ends under 0.05 eV below its top. band's_warnings are the program's own codes. estimated_change_at_a_relaxed_volume_eV comes from the pressures and the bulk modulus, and isn't included in any value.", "lab_check": "This sort of host hasn't been checked. In metallic glasses, changes between guests in the main method's mean activation over the host's own atom missed those in measured activation energies of diffusion by 105% of their size.", "known_errors": "Sites differ, and one guest's barriers in one host scatter by a median 60% of their mean. A missed path leaves a barrier too high. Twice as many bowed paths from another seed moved 48 barriers by a mean of 0.000 eV (0.0% of their mean size). Going from the one k-point to the mesh moved 1309 barriers of voids and vacancies by a mean of 0.05 eV (5% of their mean size), and a 3×3×3 mesh then moved 16 voids' barriers by a mean of 0.02 eV (1% of their mean size). VASP's r²SCAN, on the same structures, differed from 23 barriers by a mean of 0.005 eV (0.5% of their mean size). The test of a top's order left 13 voids' barriers unchanged, 12 of them in metallic glasses. Three more, in trial cells of nitrides, gave no comparison, as the repeat found a lower start. No larger cell was tried.", "the_host": {"cells": "3 periodic cells with no surface, chosen from four or five for a low energy and no strong Bragg peak, though so small a cell can be partly ordered or demixed. Learned potentials quenched them from the melt (NEP89, under 1 GPa, at about 40 and 100 K/ps), with springs to keep hot anions from pairing. The learned PET-MAD-S 1.6 annealed each briefly and kept whichever of 540 or more local disturbances, swaps of unlike atoms among them, lowered it, and r²SCAN relaxed it to about zero stress. Such a glass can still settle further, and a deposited film can be more porous, less pure or crystalline.", "atoms_in_a_cell": {"N": 28, "Ru": 40, "Ta": 40}, "in_r²SCAN_without_spin": {"density_g_cm3": 13.24, "one_cell's_rough_bulk_modulus_GPa": 230, "mean_Bader_charges_e": {"N": -1.59, "Ru": -0.57, "Ta": 1.68}}}, "over_the_hops": {"on_Ru_sites": {"substitution_energy_eV": {"count": 2, "mean": {"r²SCAN": -0.31, "PBEsol": -0.32, "RPBE": -0.3}, "r²SCAN's_range": [-0.32, -0.29], "r²SCAN's_standard_error": 0.02, "methods'_agreement_beyond_0.05_eV": {"on_each_member's_sign": {"agree": 2, "disagree": 0}, "on_each_pair's_order": {"agree": 0, "disagree": 0, "too_close_to_tell": 1}}}, "binding_to_the_vacancy_eV": {"count": 1, "mean": {"RPBE": 0.05}, "methods'_agreement_beyond_0.05_eV": {"on_each_member's_sign": {"agree": 1, "disagree": 0}}}, "barrier_eV": {"count": 2, "mean": {"r²SCAN": 1.23, "PBEsol": 1.26, "RPBE": 1.23}, "r²SCAN's_range": [0.75, 1.71], "methods'_agreement_beyond_0.05_eV": {"on_each_member's_sign": {"agree": 2, "disagree": 0}, "on_each_pair's_order": {"agree": 1, "disagree": 0}}}, "activation_over_the_host's_own_atom_eV": {"count": 1, "mean": {"r²SCAN": -0.43, "PBEsol": -0.37, "RPBE": -0.38}, "methods'_agreement_beyond_0.05_eV": {"on_each_member's_sign": {"agree": 1, "disagree": 0}}}}, "on_Ta_sites": {"substitution_energy_eV": {"count": 2, "mean": {"r²SCAN": 1.7, "PBEsol": 1.71, "RPBE": 1.58}, "r²SCAN's_range": [1.05, 2.34], "r²SCAN's_standard_error": 0.64, "methods'_agreement_beyond_0.05_eV": {"on_each_member's_sign": {"agree": 2, "disagree": 0}, "on_each_pair's_order": {"agree": 1, "disagree": 0}}}, "binding_to_the_vacancy_eV": {"count": 2, "mean": {"PBEsol": -0.29, "RPBE": -0.45}, "r²SCAN's_standard_error": 0.45, "methods'_agreement_beyond_0.05_eV": {"on_each_member's_sign": {"agree": 1, "disagree": 1}, "on_each_pair's_order": {"agree": 1, "disagree": 0}}}, "barrier_eV": {"count": 2, "mean": {"PBEsol": 0.96, "RPBE": 0.76}, "r²SCAN's_standard_error": 0.15, "methods'_agreement_beyond_0.05_eV": {"on_each_member's_sign": {"agree": 2, "disagree": 0}, "on_each_pair's_order": {"agree": 0, "disagree": 0, "too_close_to_tell": 1}}}, "activation_over_the_host's_own_atom_eV": {"count": 2, "mean": {"PBEsol": -0.31, "RPBE": -0.29}, "r²SCAN's_range": [0.17], "r²SCAN's_standard_error": 0.33, "methods'_agreement_beyond_0.05_eV": {"on_each_member's_sign": {"agree": 1, "disagree": 0, "too_close_to_tell": 1}, "on_each_pair's_order": {"agree": 1, "disagree": 0}}}}}, "hops": [{"hop": 1, "cell": 1, "between_sites_of": "Ru", "no_binding": "Beside the vacancy the guest led to an arrangement that is lower for the host's own atom too, and that gain would count as binding.", "barrier_eV": {"r²SCAN": 0.75, "PBEsol": 0.78, "RPBE": 0.81}, "end_over_start_eV": {"PBEsol": -0.13, "RPBE": 0.14}, "substitution_energy_eV": {"r²SCAN": -0.29, "PBEsol": -0.31, "RPBE": -0.27}, "barrier_of_the_host's_own_atom_eV": {"r²SCAN": 0.83, "PBEsol": 0.74, "RPBE": 0.73}, "vacancy's_formation_energy_with_no_guest_eV": {"PBEsol": 1.61, "RPBE": 1.44}, "log10_of_the_hop's_rate_per_s": {"100 °C": {"r²SCAN": 2.8, "PBEsol": 2.3, "RPBE": 2.0, "spread": 0.8}, "400 °C": {"r²SCAN": 7.6, "PBEsol": 7.3, "RPBE": 7.1, "spread": 0.5}}, "in_r²SCAN": {"with_no_vacancy": {"distance_from_the_site_Å": 0.0, "neighbours": {"Ru": {"count": 7, "shortest_Å": 2.55, "mean_Å": 2.74}, "Ta": {"count": 5, "shortest_Å": 2.7, "mean_Å": 2.86}}, "charge_e": -0.73, "volume_Å³": 16.1, "moment_μB": 0.0}, "at_the_start": {"neighbours": {"Ru": {"count": 6, "shortest_Å": 2.56, "mean_Å": 2.7}, "Ta": {"count": 4, "shortest_Å": 2.5, "mean_Å": 2.63}}, "charge_e": -0.83, "volume_Å³": 16.3, "moment_μB": 0.0}, "at_the_top": {"neighbours": {"Ru": {"count": 5, "shortest_Å": 2.59, "mean_Å": 2.89}, "Ta": {"count": 6, "shortest_Å": 2.54, "mean_Å": 2.97}}, "charge_e": -0.79, "volume_Å³": 18.9, "moment_μB": 0.0, "atoms_near": "Ta -0.06 1.10 -2.29; Ru -1.36 -2.19 0.28; Ta 1.43 2.15 0.36; Ru -0.95 -0.46 2.53; Ru 2.39 -0.22 -1.44; Ta 0.58 -1.91 -2.07; Ru 0.15 1.99 2.43; Ru -2.28 1.83 -1.18; Ta -2.99 -0.14 1.00; Ta -2.44 -0.73 -2.01; Ta 2.37 -2.36 0.40"}, "moving_most_across_the_top": "the guest", "at_the_end": {"neighbours": {"Ru": {"count": 6, "shortest_Å": 2.58, "mean_Å": 2.86}, "Ta": {"count": 5, "shortest_Å": 2.57, "mean_Å": 2.79}}, "charge_e": -0.92, "volume_Å³": 18.0, "moment_μB": 0.0}, "jump_Å": 2.37, "neighbours_left_behind": 5, "other_atoms_that_moved_over_1_Å": [], "band": [[0.0, 0.0], [0.1], [0.2, 0.23], [0.4, 0.38], [1.0, 0.74], [1.5, 0.84], [2.1, 0.45], [2.3, 0.27], [2.4, 0.11]], "moved_with_spin": false, "rise_in_the_cell's_pressure_from_start_to_top_GPa": 0.17, "estimated_change_at_a_relaxed_volume_eV": {"barrier": 0.01}}}, {"hop": 2, "cell": 1, "between_sites_of": "Ta", "barrier_eV": {"PBEsol": 0.73, "RPBE": 0.76}, "end_over_start_eV": {"PBEsol": 0.15}, "substitution_energy_eV": {"r²SCAN": 1.05, "PBEsol": 1.18, "RPBE": 1.04}, "binding_to_the_vacancy_eV": {"PBEsol": -0.72, "RPBE": -0.79}, "activation_over_the_host's_own_atom_eV": {"r²SCAN": 0.17, "PBEsol": 0.02, "RPBE": -0.01}, "barrier_of_the_host's_own_atom_eV": {"r²SCAN": 1.47, "PBEsol": 1.43, "RPBE": 1.57}, "vacancy's_formation_energy_with_no_guest_eV": {"r²SCAN": 2.0, "PBEsol": 2.26, "RPBE": 1.8}, "log10_of_the_hop's_rate_per_s": {"100 °C": {"r²SCAN": 3.7, "PBEsol": 3.0, "RPBE": 2.6, "spread": 1.1}, "400 °C": {"r²SCAN": 8.1, "PBEsol": 7.6, "RPBE": 7.5, "spread": 0.6}}, "in_r²SCAN": {"with_no_vacancy": {"distance_from_the_site_Å": 0.7, "neighbours": {"N": {"count": 2, "shortest_Å": 2.29, "mean_Å": 2.39}, "Ru": {"count": 4, "shortest_Å": 2.6, "mean_Å": 2.73}, "Ta": {"count": 7, "shortest_Å": 2.55, "mean_Å": 3.01}}, "charge_e": -0.56, "volume_Å³": 16.3, "moment_μB": 0.0}, "at_the_start": {"neighbours": {"N": {"count": 2, "shortest_Å": 2.1, "mean_Å": 2.11}, "Ru": {"count": 5, "shortest_Å": 2.53, "mean_Å": 2.86}, "Ta": {"count": 6, "shortest_Å": 2.73, "mean_Å": 3.03}}, "charge_e": -0.11, "volume_Å³": 15.7, "moment_μB": 0.0, "atoms_near": "N -1.28 1.44 -0.84; N -1.26 -1.65 -0.45; Ru 0.13 2.52 0.21; Ta 2.55 0.97 -0.18; Ru 1.45 -1.27 2.07; Ta -2.28 1.48 1.01; N 1.05 -2.69 0.55; Ru 1.67 -0.67 -2.33; Ru 0.02 1.71 -2.40; Ta 0.23 -2.57 -1.42; Ta -0.94 -2.44 1.45; Ru 1.53 1.52 2.13; N -2.18 -0.58 2.09; Ta -0.58 0.26 3.03; Ta 2.99 -1.84 -0.07"}, "at_the_top": {"neighbours": {"N": {"count": 2, "shortest_Å": 2.12, "mean_Å": 2.13}, "Ru": {"count": 4, "shortest_Å": 2.6, "mean_Å": 2.84}, "Ta": {"count": 4, "shortest_Å": 2.67, "mean_Å": 3.07}}, "charge_e": 0.03, "volume_Å³": 17.0, "moment_μB": 0.0, "atoms_near": "N -0.85 1.53 1.18; N -0.41 -1.38 1.60; Ru 1.03 2.34 -0.48; Ta 1.10 -2.34 0.66; Ru 2.67 -0.45 -0.22; Ta -2.00 -1.91 0.53; N -2.61 -0.53 -1.00; Ru 1.00 -1.80 -2.15; Ru 1.86 0.77 -2.33; Ta -1.57 -1.53 -2.50; Ru 0.82 2.46 2.15; Ta -3.32 0.84 0.57"}, "moving_most_across_the_top": "the guest", "at_the_end": {"neighbours": {"N": {"count": 1, "shortest_Å": 2.38, "mean_Å": 2.38}, "Ru": {"count": 5, "shortest_Å": 2.56, "mean_Å": 2.73}, "Ta": {"count": 4, "shortest_Å": 2.71, "mean_Å": 2.89}}, "charge_e": -0.29, "volume_Å³": 16.5, "moment_μB": 0.0}, "jump_Å": 3.14, "neighbours_left_behind": 10, "other_atoms_that_moved_over_1_Å": [], "band": [[0.0, 0.0], [0.1, 0.1], [0.2, 0.08], [0.5, 0.04], [1.3, 0.29], [1.8, 0.37], [1.9, 0.55], [2.3, 0.7], [2.8, 0.35], [3.1, 0.21], [3.1, 0.22]], "band's_warnings": ["neb_end_point"], "moved_with_spin": false, "rise_in_the_cell's_pressure_from_start_to_top_GPa": -0.58, "estimated_change_at_a_relaxed_volume_eV": {"barrier": -0.05}}}, {"hop": 3, "cell": 2, "between_sites_of": "Ta", "barrier_eV": {"PBEsol": 1.18, "RPBE": 0.77}, "end_over_start_eV": {"PBEsol": 0.23, "RPBE": -0.2}, "substitution_energy_eV": {"r²SCAN": 2.34, "PBEsol": 2.23, "RPBE": 2.12}, "binding_to_the_vacancy_eV": {"PBEsol": 0.14, "RPBE": -0.11}, "activation_over_the_host's_own_atom_eV": {"PBEsol": -0.64, "RPBE": -0.56}, "barrier_of_the_host's_own_atom_eV": {"r²SCAN": 1.54, "PBEsol": 1.68, "RPBE": 1.43}, "vacancy's_formation_energy_with_no_guest_eV": {"r²SCAN": 2.91, "PBEsol": 3.19, "RPBE": 2.65}, "log10_of_the_hop's_rate_per_s": {"100 °C": {"r²SCAN": -0.4, "PBEsol": -3.1, "RPBE": 2.6, "spread": 5.7}, "400 °C": {"r²SCAN": 5.8, "PBEsol": 4.3, "RPBE": 7.4, "spread": 3.1}}, "in_r²SCAN": {"with_no_vacancy": {"distance_from_the_site_Å": 0.3, "neighbours": {"N": {"count": 3, "shortest_Å": 2.09, "mean_Å": 2.1}, "Ru": {"count": 3, "shortest_Å": 2.73, "mean_Å": 2.85}, "Ta": {"count": 6, "shortest_Å": 2.93, "mean_Å": 3.06}}, "charge_e": 0.17, "volume_Å³": 17.3, "moment_μB": 0.0}, "at_the_start": {"neighbours": {"N": {"count": 3, "shortest_Å": 2.06, "mean_Å": 2.12}, "Ru": {"count": 3, "shortest_Å": 2.68, "mean_Å": 2.75}, "Ta": {"count": 5, "shortest_Å": 2.91, "mean_Å": 3.15}}, "charge_e": 0.25, "volume_Å³": 17.5, "moment_μB": 0.0, "atoms_near": "N -0.45 -1.97 -0.42; N 2.06 -0.45 0.40; N 0.68 1.95 0.65; Ru -2.09 0.48 -1.60; Ru 0.22 0.05 -2.71; Ru -1.02 2.64 -0.31; Ta 2.47 0.56 -1.43; Ta -2.35 -1.93 0.35; Ta -2.76 1.00 0.88; Ta 2.47 1.27 1.54; N -2.47 -0.77 2.06; Ru -1.63 -1.95 -2.27; Ta -0.08 2.65 2.39"}, "at_the_top": {"neighbours": {"N": {"count": 2, "shortest_Å": 1.99, "mean_Å": 2.07}, "Ru": {"count": 4, "shortest_Å": 2.49, "mean_Å": 2.84}, "Ta": {"count": 4, "shortest_Å": 2.69, "mean_Å": 3.03}}, "charge_e": 0.11, "volume_Å³": 17.5, "moment_μB": 0.0, "atoms_near": "N -0.66 -1.09 1.53; N 1.81 0.43 1.07; Ru -0.02 0.98 -2.29; Ta 2.10 1.50 -0.75; Ru -2.22 1.25 -0.93; Ru -1.95 -1.07 -1.80; Ta -2.52 -1.16 0.94; Ta -0.02 -2.87 1.34; N 0.51 2.89 1.42; Ru 2.30 -0.41 -2.33; Ta 3.03 -1.13 0.89; N 1.68 -2.98 0.22; Ru -1.19 3.33 0.31"}, "moving_most_across_the_top": "the guest", "at_the_end": {"neighbours": {"N": {"count": 2, "shortest_Å": 2.03, "mean_Å": 2.17}, "Ru": {"count": 7, "shortest_Å": 2.63, "mean_Å": 2.81}, "Ta": {"count": 4, "shortest_Å": 2.73, "mean_Å": 3.18}}, "charge_e": 0.03, "volume_Å³": 15.7, "moment_μB": 0.0}, "jump_Å": 3.08, "neighbours_left_behind": 8, "other_atoms_that_moved_over_1_Å": [], "band": [[0.0, 0.0], [0.3, 0.61], [1.1, 0.99], [1.8, 0.61], [1.9, 0.39], [2.5, 0.12], [2.4, -0.12], [3.3, -0.3], [3.1, 0.12]], "band's_warnings": ["neb_end_point"], "moved_with_spin": false, "rise_in_the_cell's_pressure_from_start_to_top_GPa": 1.25, "estimated_change_at_a_relaxed_volume_eV": {"barrier": 0.09}}}, {"hop": 4, "cell": 3, "between_sites_of": "Ru", "barrier_eV": {"r²SCAN": 1.71, "PBEsol": 1.73, "RPBE": 1.65}, "end_over_start_eV": {"r²SCAN": 1.21, "PBEsol": 1.12, "RPBE": 1.09}, "substitution_energy_eV": {"r²SCAN": -0.32, "PBEsol": -0.33, "RPBE": -0.32}, "binding_to_the_vacancy_eV": {"RPBE": 0.05}, "activation_over_the_host's_own_atom_eV": {"r²SCAN": -0.43, "PBEsol": -0.37, "RPBE": -0.38}, "barrier_of_the_host's_own_atom_eV": {"r²SCAN": 2.09, "PBEsol": 2.05, "RPBE": 1.98}, "vacancy's_formation_energy_with_no_guest_eV": {"r²SCAN": 0.49, "PBEsol": 0.74, "RPBE": 0.46}, "log10_of_the_hop's_rate_per_s": {"100 °C": {"r²SCAN": -10.2, "PBEsol": -10.5, "RPBE": -9.4, "spread": 1.1}, "400 °C": {"r²SCAN": 0.4, "PBEsol": 0.2, "RPBE": 0.8, "spread": 0.6}}, "in_r²SCAN": {"with_no_vacancy": {"distance_from_the_site_Å": 0.0, "neighbours": {"N": {"count": 1, "shortest_Å": 2.05, "mean_Å": 2.05}, "Ru": {"count": 5, "shortest_Å": 2.77, "mean_Å": 2.93}, "Ta": {"count": 7, "shortest_Å": 2.56, "mean_Å": 2.98}}, "charge_e": -0.59, "volume_Å³": 17.2, "moment_μB": 0.0}, "at_the_start": {"neighbours": {"N": {"count": 1, "shortest_Å": 2.03, "mean_Å": 2.03}, "Ru": {"count": 4, "shortest_Å": 2.76, "mean_Å": 2.86}, "Ta": {"count": 6, "shortest_Å": 2.52, "mean_Å": 2.9}}, "charge_e": -0.56, "volume_Å³": 17.8, "moment_μB": 0.0}, "at_the_top": {"neighbours": {"N": {"count": 2, "shortest_Å": 2.27, "mean_Å": 2.35}, "Ru": {"count": 2, "shortest_Å": 2.96, "mean_Å": 2.97}, "Ta": {"count": 6, "shortest_Å": 2.53, "mean_Å": 2.83}}, "charge_e": -0.41, "volume_Å³": 17.5, "moment_μB": 0.0}, "moving_most_across_the_top": "the guest", "at_the_end": {"neighbours": {"N": {"count": 2, "shortest_Å": 2.03, "mean_Å": 2.04}, "Ru": {"count": 1, "shortest_Å": 2.75, "mean_Å": 2.75}, "Ta": {"count": 8, "shortest_Å": 2.74, "mean_Å": 2.9}}, "charge_e": -0.54, "volume_Å³": 18.4, "moment_μB": 0.0}, "jump_Å": 3.23, "neighbours_left_behind": 9, "other_atoms_that_moved_over_1_Å": [], "band": [[0.0, 0.0], [0.3, 0.26], [0.8, 1.14], [1.4, 1.66], [1.9, 1.84], [2.3, 1.69], [2.4, 1.67], [2.9, 1.48], [3.2, 1.23]], "moved_with_spin": false, "rise_in_the_cell's_pressure_from_start_to_top_GPa": -0.13, "estimated_change_at_a_relaxed_volume_eV": {"barrier": -0.01}}}], "run_times": ["r²SCAN relaxations and elastic bands in our DFT code, for a hop into a vacancy, 4 runs (107 atoms): 36 to 71 s each on one H200.", "searches for lower electronic states, and single points in r²SCAN, PBEsol and RPBE, in our DFT code, 10 runs (107 to 108 atoms): 45 to 153 s each on one H200.", "a search for paths on the learned potential PET-MAD-S 1.6, 4 runs (107 atoms): 602 to 1,088 s each on 4 vCPUs (AMD EPYC).", "r²SCAN relaxations and elastic bands in our DFT code, for a hop into a vacancy, 4 runs (107 atoms): 782 to 2,536 s each on 16 vCPUs (AMD EPYC, Intel Xeon).", "r²SCAN relaxations in our DFT code, of a guest on the host's site, 4 runs (108 atoms): 248 to 547 s each on 8 vCPUs (AMD EPYC, Intel Xeon).", "searches for lower electronic states, and single points in r²SCAN, PBEsol and RPBE, in our DFT code, 4 runs (108 atoms): 1,640 to 2,969 s each on 16 vCPUs (AMD EPYC).", "r²SCAN relaxation of an element's crystal in our DFT code, 3 runs (1 to 2 atoms): 9 to 12 s each on 8 vCPUs (AMD EPYC).", "PBEsol relaxation of an element's crystal in our DFT code, 3 runs (1 to 2 atoms): 7 to 9 s each on 8 vCPUs (AMD EPYC).", "RPBE relaxation of an element's crystal in our DFT code, 3 runs (1 to 2 atoms): 8 to 9 s each on 8 vCPUs (AMD EPYC).", "searches for lower electronic states, and single points in r²SCAN, PBEsol and RPBE, in our DFT code (108 atoms): 48 s on one H100."]}